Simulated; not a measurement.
{"formula": "C10H10Na2O8S2", "space_group": "P2_1/c", "property": "band gap", "method": {"name": "HSE06, without phonons or spin–orbit coupling, but for the values that name the coupling", "program": "dft", "known_error": "In our tests on 150 semiconductors to which it gave 1 to 4 eV, HSE06 missed the measured gap by 0.3 eV on average, and was up to about 1 eV too narrow in ionic ones."}, "notes": ["Coordinates of k are in the reciprocal axes of the conventional cell."], "caution": "The crystal's structure or ground state is in some doubt; see the notes after the results.", "values": {"band_gap_eV": 3.75, "gap_type": "direct", "valence_top_at": "zone-boundary point k = (0.5, 0.5, −0.5)", "conduction_bottom_at": "zone-boundary point k = (0.5, 0.5, −0.5)", "least_direct_gap_eV": 3.75, "band_gap_with_spin_orbit_eV": 3.75}, "structure": {"cell": {"a": 11.388, "b": 5.481, "c": 10.557, "beta": 97.23}, "sites": [["Na", "4e", 0.0874, 0.0976, 0.1599], ["H", "4e", 0.1227, 0.1456, 0.8806], ["H", "4e", 0.1336, 0.5798, 0.2943], ["H", "4e", 0.3156, 0.237, 0.8662], ["H", "4e", 0.3201, 0.5635, 0.6419], ["H", "4e", 0.4674, -0.0196, 0.7919], ["C", "4e", 0.3529, 0.6298, 0.0273], ["C", "4e", 0.3865, 0.6787, 0.6076], ["C", "4e", 0.4077, 0.2232, 0.3968], ["C", "4e", 0.4385, 0.0247, 0.4802], ["C", "4e", 0.4929, 0.1326, 0.8545], ["O", "4e", 0.0922, 0.0752, 0.7979], ["O", "4e", 0.1351, 0.7354, 0.5424], ["O", "4e", 0.1745, 0.1692, 0.5173], ["O", "4e", 0.1833, 0.6077, 0.8395], ["S", "4e", 0.1994, 0.5813, 0.9792]], "relaxed_in": "r²SCAN+rVV10", "starting_structure": "a measured one from the Crystallography Open Database"}, "ground_state": {"method": "r²SCAN+rVV10", "program": "dft", "energy_above_hull_meV_per_atom": 147, "band_gap_eV": 3.06, "magnetic_order": "none"}, "notes_on_the_results": {"notes": ["The conduction bands are as low at the zone-boundary point k = (0, 0.5, 0.5), to within 0.01 eV.", "Spin–orbit coupling doesn't change the gap in r²SCAN on this structure, and so is taken not to change HSE06's.", "The remaining notes are on the crystal's structure and ground state.", "Its volume ends 5% smaller than in the measured structure from which it began."]}, "run_times": {"this_property": ["HSE06 single point with band energies (64 atoms, 8 k-points, bands at 4 k-points): 24 s on 32 vCPUs (AMD EPYC).", "r²SCAN single point, 2 runs (64 atoms): 9 s (16 k-points) and 17 s (72 k-points) on 16 vCPUs (AMD EPYC).", "r²SCAN single point with band energies, 2 runs (64 atoms, 16 k-points): 15 s (bands at 23 k-points) and 37 s (bands at 67 k-points) on 16 vCPUs (AMD EPYC).", "r²SCAN+SOC single point with band energies (64 atoms, 16 k-points, with a search for the band edges over many further k-points): 49 s on 16 vCPUs (AMD EPYC).", "Together these used 47 vCPU-minutes.", "Of these, the runs added for a study of the band edges with spin–orbit coupling (methods run: r²SCAN, r²SCAN+SOC) used 34 vCPU-minutes.", "A calculation may also rest on runs that weren't added for it."]}}